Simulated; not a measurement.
{"formula": "TlRuV2O8", "space_group": "C2/m", "property": "band gap", "method": {"name": "HSE06, without phonons or spin–orbit coupling", "program": "dft", "known_error": "In our one test on a magnet of a 4d or 5d metal HSE06's gap was about 2 eV wider than the measured one, and in 44 magnetic insulators of 3d metals it missed by 0.7 eV on average."}, "notes": ["Whether the gap is direct is judged in the zone of the magnetic cell, which is twice as large as the crystal's primitive cell and folds its bands.", "Spin–orbit coupling, which is left out, may change this gap.", "The remaining notes are on the crystal's structure and ground state.", "The magnetic orders were compared without spin–orbit coupling, which is strong on Ru, and can change which is lowest.", "r²SCAN can choose the wrong magnetic order, or give one to a crystal that really has none."], "caution": "The crystal's structure or ground state is in some doubt; see the notes after the results.", "structure": {"cell": {"a": 8.795, "b": 5.591, "c": 7.833, "beta": 94.23}, "sites": [["Tl", "2a", 0, 0, 0], ["Ru", "2c", 0, 0, 0.5], ["V", "4i", 0.3707, 0, 0.6992], ["O", "4i", 0.2165, 0, 0.55], ["O", "4i", 0.3187, 0, 0.8925], ["O", "8j", 0.0195, 0.2405, 0.3268]], "relaxed_in": "r²SCAN", "starting_structure": "a calculated one from the Alexandria database"}, "values": {"band_gap_eV": 1.92, "gap_type": "indirect, but nearly direct", "least_direct_gap_eV": 1.95, "band_gap_with_spin_orbit_eV": null}, "ground_state": {"method": "r²SCAN", "program": "dft", "energy_above_hull_meV_per_atom": 22, "band_gap_eV": 0.91, "band_gap_with_spin_orbit_eV": 0.91, "magnetic_order": "antiferromagnetic"}, "notes_on_the_results": {"notes": ["HSE06 with spin–orbit coupling isn't set up here for magnets. The change that the coupling makes in r²SCAN would leave a gap of 1.91 eV, but what it does to this partly filled shell there needn't hold in HSE06.", "The remaining notes are on the crystal's structure and ground state.", "In its magnetic order, a distortion shifts atoms by up to 0.01 Å, which is averaged out in the structure that is given."]}, "run_times": {"this_property": ["HSE06 single point with band energies (24 atoms, 24 k-points, bands at 8 k-points, spin-polarised): 1.8 min on 16 vCPUs (Intel Xeon)."]}}